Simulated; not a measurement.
{"formula": "Ni2MnIn", "space_group": "Fm-3m", "property": "relaxed structure and ground state", "method": {"name": "r²SCAN+D4", "program": "dft", "in_general": "The crystal is relaxed with density functional theory in a plane-wave PAW code, using r²SCAN+D4, with spin. That is r²SCAN, a meta-GGA functional, with the D4 correction for dispersion forces. DFT starts from a learned potential's guess (PET-MAD or PET-OMat) where that lies near the starting structure, and from the starting structure too where the guess goes far. A few collinear magnetic orders are tried wherever a moment survives, and the relaxation keeps the starting symmetry unless such an order lowers it. All this is at 0 K, for perfectly ordered crystals, without zero-point energy, spin–orbit coupling or a Hubbard U. D4 adds an attraction between pairs of atoms, whose strength goes by their elements, their numbers of neighbours and their estimated charges, and a term for triples. For many elements the pairs' strength can change abruptly with the number of neighbours, which put steps of up to 40 meV per atom in the energies of their measured crystals as we scaled the cells. Such steps turned up with Be, Na, Mg, K, Ca, Cr, Mn, Fe, Co, Ni, Rb, Sr, Tc, Ru, Pd, In, Sn, Cs, Ba, Eu, Re, Os, Tl and Pb, though seldom with some of them. Smaller ones, of up to about 7 meV per atom, also turned up with some of the other elements, most often Mo and W.", "caveats": ["In our tests, without D4, r²SCAN made most magnetic metals' net moments too large, a few by over half. A weak moment can be several times too large, and even a large one may not be real."]}, "notes": ["In our tests, without D4, r²SCAN made most magnetic metals' net moments too large, a few by over half. A weak moment can be several times too large, and even a large one may not be real.", "The dispersion term of r²SCAN+D4 can change abruptly with an atom's number of neighbours. As we scaled measured crystals' cells, this put steps of up to 36 meV per atom in the energies of some with Mn, and of up to 12 meV per atom in the energies of some with Ni, and of up to 8 meV per atom in the energies of some with In. We didn't check this crystal or its elements' references for such a step. One could make its cell and energy wrong."], "values": {"volume_Å3_per_atom": 13.57, "density_g_per_cm3": 8.79, "formation_energy_eV_per_atom": -0.215, "band_gap_eV": 0.0, "magnetic_order": "ferromagnetic", "net_spin_moment_μB_per_formula_unit": 4.81, "largest_atomic_spin_moment_μB": 3.84}, "structure": {"cell": {"a": 6.01}, "sites": [["Ni", "8c", 0.25, 0.25, 0.25], ["Mn", "4a", 0, 0, 0], ["In", "4b", 0.5, 0.5, 0.5]], "relaxed_in": "r²SCAN+D4", "starting_structure": "a measured one from the Crystallography Open Database", "before_relaxation": {"space_group": "Fm-3m", "cell": {"a": 6.075}, "sites": [["Ni", "8c", 0.25, 0.25, 0.25], ["Mn", "4a", 0, 0, 0], ["In", "4b", 0.5, 0.5, 0.5]]}}, "measured": ["Measured at an unlisted temperature: a = 6.075 Å (Buschow et al., Journal of Magnetism and Magnetic Materials 38, 1, 1983; COD 1537968). The relaxed volume is 3.2% smaller."], "notes_on_the_results": {"notes": ["Relaxed Ni₂MnIn: space group Fm-3m, 4 atoms in the primitive cell, 13.57 Å³ per atom, 8.79 g/cm³", "Neighbours: Ni has 4 Mn at 2.60 Å, 4 In at 2.60 Å and 6 Ni at 3.00 Å. Mn has 8 Ni at 2.60 Å and 6 In at 3.00 Å. In has 8 Ni at 2.60 Å and 6 Mn at 3.00 Å.", "Formation energy: −0.215 eV per atom, from ferromagnetic fcc Ni (space group Fm-3m), antiferromagnetic δ-Mn (space group Im-3m, not its usual form) and fcc In (space group Fm-3m, not its usual form).", "Magnetism: ferromagnetic, with a net moment of 4.81 μB per formula unit (μ₀M = 1.034 T). The moments within atomic spheres, whose radii are about 0.4 of each atom's shortest bond and so grow with it, are Ni 0.52, Mn 3.84 μB.", "This is the lowest state found from six collinear starts. On the structure relaxed from parallel spins, rougher runs with fewer k-points give the states these energies in meV per Ni or Mn atom, by the share of Mn–Mn pairs that are opposed: parallel, 0; 1/4 at 4.25 Å and half at 6.01 Å, +21; half at 4.25 Å and all at 6.01 Å, +34; 2/3 at 4.25 Å and 1/3 at 6.01 Å, +42. With each relaxed and with the full k-points, the best other state of short period lies 32 meV per Ni or Mn atom higher. An order that turns over less often, as with two layers up and two down, or unevenly, as with one spin in four, lies closer to parallel spins, at +21 meV per Ni or Mn atom in the rougher runs, but isn't counted as the best other state. The list leaves out further states, from +46 up.", "Band gap (r²SCAN+D4): none, so it is a metal. The density of states at the Fermi level, averaged over about 0.1 eV, is 0.81 per eV per atom. Its spin polarisation is 57%, in favour of the minority spin."]}, "run_times": {"this_calculation": ["r²SCAN+D4 single point, 8 runs (spin-polarised): from 5 s (4 atoms, 6×6×6 k-mesh) to 30 s (16 atoms, 216 k-points, light settings) on 4 vCPUs, summing to 1.8 min.", "r²SCAN+D4 single point (16 atoms, 256 k-points, spin-polarised, light settings): 6 s on 16 vCPUs (AMD EPYC).", "r²SCAN+D4 relaxation (4 atoms, 9×9×9 k-mesh, spin-polarised, 4 steps): 9 s on 4 vCPUs (AMD EPYC).", "r²SCAN+D4 relaxation, 2 runs (spin-polarised): 8 s (8 atoms, 392 k-points, 5 steps) and 10 s (4 atoms, 16×16×16 k-mesh, 4 steps) on 16 vCPUs.", "r²SCAN+D4 single point (4 atoms, 9×9×9 k-mesh, spin-polarised, light settings): 12 s on 4 vCPUs (AMD EPYC).", "r²SCAN+D4 single point with band energies (4 atoms, 16×16×16 k-mesh, bands at 145 k-points, spin-polarised): 16 s on 4 vCPUs (AMD EPYC).", "Together these used 16 vCPU-minutes."]}}